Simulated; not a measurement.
{"formula": "K2NpSe3", "space_group": "C2/m", "property": "band gap", "method": {"name": "HSE06, without phonons or spin–orbit coupling", "program": "dft", "known_error": "We have no test on such magnets, and in our tests on four magnetic dioxides of actinides HSE06 missed the measured gap by 0.3 eV on average."}, "notes": ["Spin–orbit coupling, which is left out, splits a partly filled f shell, and may change this gap markedly.", "Coordinates of k are in the reciprocal axes of the conventional cell.", "The remaining notes are on the crystal's structure and ground state.", "A partly filled 5f shell has several states in r²SCAN, and a calculation can end in one that is up to 0.1 eV per atom above the lowest, with another gap and another ranking of the magnetic orders.", "The ground state's moments on neptunium are the spins alone, without the orbital moments that spin–orbit coupling brings. The real moments on neptunium, and their order, may be quite different, or they may vanish.", "r²SCAN puts the filled 5f levels of neptunium too high and the empty ones too low, so the real gap may be much wider than r²SCAN's.", "r²SCAN+rVV10 can choose the wrong magnetic order, or give one to a crystal that really has none."], "values": {"band_gap_eV": 2.5, "gap_type": "indirect, but nearly direct", "valence_top_at": "zone-boundary point k = (0.5, 0.5, −0.5)", "conduction_bottom_at": "zone-boundary point k = (0, 0, 0.5)", "least_direct_gap_eV": 2.52, "least_direct_gap_at": "zone-boundary point k = (0.5, 0.5, −0.5)", "band_gap_with_spin_orbit_eV": null}, "structure": {"cell": {"a": 7.469, "b": 12.922, "c": 7.967, "beta": 108.38}, "sites": [["K", "2a", 0, 0, 0], ["K", "2d", 0, 0.5, 0.5], ["K", "4g", 0, 0.3456, 0], ["Np", "4h", 0, 0.1678, 0.5], ["Se", "4i", 0.2014, 0, 0.7093], ["Se", "8j", 0.2423, 0.1854, 0.2867]], "relaxed_in": "r²SCAN+rVV10", "starting_structure": "a calculated one from the Alexandria database"}, "ground_state": {"method": "r²SCAN+rVV10", "program": "dft", "energy_above_hull_meV_per_atom": 0, "band_gap_eV": 1.41, "band_gap_with_spin_orbit_eV": 1.15, "magnetic_order": "antiferromagnetic"}, "notes_on_the_results": {"notes": ["HSE06 with spin–orbit coupling isn't set up here for magnets. The change that the coupling makes in r²SCAN+rVV10 would leave a gap of 2.24 eV, but what it does to this partly filled shell there needn't hold in HSE06.", "The remaining notes are on the crystal's structure and ground state.", "In rougher runs, whose k-points may differ, another magnetic order lies only 0.3 meV per Np below the one that is given, and has a gap in r²SCAN+rVV10 that is about 0.3 eV narrower. Relaxing the crystal in its magnetic order failed or led to another order, so its structure is not its own minimum."]}, "run_times": {"this_property": ["HSE06 single point with band energies, 2 runs (12 atoms, 3×3×3 k-mesh, bands at 7 k-points, spin-polarised): 8.9 to 10 min each on 16 vCPUs (Intel Xeon).", "PBEsol+U single point, 3 runs (12 atoms, 8 k-points, spin-polarised): 25 s to 2.4 min each on 4 vCPUs (Intel Xeon), summing to 3.6 min.", "PBEsol+U search for the lowest filling of the orbitals (12 atoms, 8 k-points, spin-polarised, light settings): 5.0 min on 4 vCPUs (Intel Xeon).", "Together these used 5.7 vCPU-hours."]}}